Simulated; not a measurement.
{"formula": "ScTaNbO6", "space_group": "P4_2nm", "property": "refractive index and optical absorption", "method": {"name": "r²SCAN by independent particles, moved to HSE06's gap, without excitons, local fields, phonons or spin–orbit coupling", "program": "dft", "known_error": "We have no test on magnets, and in our tests on 54 other crystals with direct gaps over 1.2 eV, it missed the refractive index measured below the gap by 3% on average."}, "notes": ["Spin–orbit coupling, which is left out, may change the gap and this spectrum.", "The onsets share the error of HSE06's gap. In our one test on a magnet of a 4d or 5d metal HSE06's gap was about 2 eV wider than the measured one, and in 44 magnetic insulators of 3d metals it missed by 0.7 eV on average.", "The remaining notes are on the crystal's structure and ground state.", "r²SCAN can choose the wrong magnetic order, or give one to a crystal that really has none."], "caution": "Some of these results are doubtful; see the notes after them.", "values": {"refractive_index_at_long_wavelengths": 2.3, "electronic_permittivity": 5.3, "refractive_index_at_589_nm": 2.57, "refractive_index_at_589_nm_by_polarisation": {"across c": 2.45, "along c": 2.79}, "birefringence_at_long_wavelengths": 0.176, "birefringence_at_589_nm": 0.364, "abbe_number": null, "onset_of_direct_absorption_at_1_per_μm_eV": 1.7, "onset_above_band_gap_eV": 0.11, "onset_of_direct_absorption_at_10_per_μm_eV": 2.36, "direct_absorption_at_589_nm_per_μm": 3.3, "efficiency_of_an_ideal_solar_cell_0.5_μm_thick_by_direct_absorption_percent": 25.7}, "structure": {"cell": {"a": 4.76, "c": 9.443}, "sites": [["Sc", "2a", 0, 0, 0], ["Ta", "2a", 0, 0, 0.3395], ["Nb", "2a", 0, 0, 0.6691], ["O", "4c", 0.1932, 0.1932, 0.4943], ["O", "4c", 0.2013, 0.2013, 0.1772], ["O", "4c", 0.2061, 0.2061, 0.8321]], "relaxed_in": "r²SCAN", "starting_structure": "a calculated one from the Alexandria database"}, "ground_state": {"method": "r²SCAN", "program": "dft", "energy_above_hull_meV_per_atom": 59, "magnetic_order": "antiferromagnetic"}, "notes_on_the_results": {"notes": ["Every transition is moved up by 1.15 eV, which makes the least direct gap 1.66 eV, as in HSE06. The band gap in HSE06 is 1.59 eV, and without phonons nothing is absorbed between the two.", "The transition across r²SCAN's least direct gap is forbidden or nearly so: its Kane energy 2|p|²/m is under 0.01 eV. No transition at that point up to 3.0 eV higher has a mean Kane energy of 1 eV.", "Some polarisation reaches 1 per μm at 1.67 eV, and at 1.76 eV all of them do, a spread of 0.09 eV. By axis, it is first reached at 1.74 eV across c and 1.67 eV along c.", "Up to 9 eV, the mean ε₂, smoothed by 0.1 eV, has peaks of 2.8 at 2.6 eV, 1.3 at 3.9 eV and 6.5 at 6.5 eV.", "Light of 589 nm lies above the direct gap, so the index there is the real part of a complex one, which we haven't tested and which can change fast with the wavelength. The mean index rises by 0.0213 from 656 to 486 nm, for an Abbe number of 73.9, which doesn't count, since the crystal absorbs at or near those wavelengths.", "Sunlight (AM1.5G) offers 25.9 mA/cm² above the band gap of 1.59 eV, of which a film 500 nm thick on a mirror, with no reflection at its front, absorbs 21.7 by direct transitions. With only the radiative loss of a perfect absorber with that gap, a film's efficiency would be 25.7%. That is as uncertain as the absorption near the edge.", "The shift exceeds the gap that it corrects, so the strength of the absorption near the edge is uncertain. Where that absorption is strong, the index is uncertain too, even at long wavelengths. In a magnet one shift for all transitions is crude, and those within an ion's own shell, which colour many such crystals, are missing.", "The order of its spins splits polarisations that the given structure makes alike, so the spread of the onsets is unsure, and the birefringence may owe something to that order.", "HSE06 can hold up moments and open a false gap in a compound of a 4d or 5d metal that is really a metal, as many ruthenates and molybdates are.", "The remaining notes are on the crystal's structure and ground state.", "Without a U, the gap in r²SCAN of a compound with moments on an open d shell can be several times too narrow."]}, "run_times": {"this_property": ["HSE06 single point with band energies (36 atoms, 45 k-points, bands at 11 k-points, spin-polarised): 2.1 min on 32 vCPUs (AMD EPYC).", "r²SCAN single point with independent-particle optics (36 atoms, 96 k-points, 303 bands, k·p interpolation between the k-points, spin-polarised): 4.3 min on 16 vCPUs (AMD EPYC).", "r²SCAN single point with independent-particle optics (36 atoms, 96 k-points, 1 k-point for the optics, 105 empty bands, spin-polarised): 1.7 min on 16 vCPUs (AMD EPYC).", "Together these used 2.7 vCPU-hours."]}}